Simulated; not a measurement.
{"formula": "GdCBr", "space_group": "C2/m", "property": "plasma frequency and Fermi velocity", "method": {"name": "r²SCAN+rVV10", "program": "The DFT code and BoltzTraP2 26.3.1", "known_error": "In our tests on 28 metals, its plasma frequencies missed the measured ones by 13% in the median and were mostly too high, most of all in the magnets Fe and FeSn, at 1.7 and 2.6 times the measured."}, "notes": ["BoltzTraP2 interpolated the bands from 12348 irreducible k-points. The sums over the Fermi surface are at 300 K, without spin–orbit coupling. The plasma frequency is Drude's, unscreened. All electrons are taken to have one mean free path λ, which isn't calculated. Correlations that make electrons heavier are left out.", "These are the figures of the magnetic order that is given, and can change much with that order.", "The remaining notes are on the crystal's structure and ground state.", "Without a U, r²SCAN+rVV10 can turn an insulating oxide or halide with moments into a metal."], "caution": "The crystal's structure or ground state is in some doubt; see the notes after the results.", "structure": {"cell": {"a": 7.033, "b": 3.83, "c": 9.888, "beta": 94.62}, "sites": [["Gd", "4i", 0.144, 0, 0.1496], ["C", "4i", 0.4257, 0, 0.0373], ["Br", "4i", 0.1761, 0, 0.6598]], "relaxed_in": "r²SCAN+rVV10", "starting_structure": "a calculated one from the Materials Project"}, "values": {"plasma_frequency_eV": 2.35, "rms_fermi_velocity_1e5_m_per_s": 4.06, "resistivity_times_mean_free_path_1e-16_ohm_m2": 38.3, "lowest_plasma_frequency_eV": 0.33, "highest_plasma_frequency_eV": 2.88, "resistivity_times_mean_free_path_along_best_axis_1e-16_ohm_m2": 24.6, "resistivity_times_mean_free_path_along_worst_axis_1e-16_ohm_m2": null}, "ground_state": {"method": "r²SCAN+rVV10", "program": "dft", "energy_above_hull_meV_per_atom": 0, "magnetic_order": "antiferromagnetic"}, "notes_on_the_results": {"notes": ["The plasma frequency is 2.88 eV along a, 2.86 along b and 0.33 normal to the ab plane, with a root mean square of 2.35. On their own k-mesh, these sums have 0.28 states per eV and atom at the Fermi level.", "The resistivity times λ is 24.6 × 10⁻¹⁶ Ω m² along a, 27.1 along b and 1600 normal to the ab plane, with a harmonic mean of 38.3. A product of over 999 isn't given as a value, since it is only rough, and the k-mesh's noise can make it far too low.", "The remaining notes are on the crystal's structure and ground state.", "r²SCAN+rVV10 can choose the wrong magnetic order in a metal."]}, "run_times": {"this_property": ["r²SCAN+rVV10 single point with band energies, 42 runs (12 atoms, 392 k-points, spin-polarised): from 32 s (bands at 88 k-points) to 86 s (bands at 561 k-points) on 16 vCPUs (AMD EPYC), summing to 41 min.", "BoltzTraP2, band interpolation and Boltzmann transport, 4 runs (12 atoms, 8 bands): from 3 s (88 irreducible k-points) to 11 s (1,577 irreducible k-points) on 4 vCPUs (Intel Xeon), summing to 21 s.", "BoltzTraP2, band interpolation and Boltzmann transport, 2 runs (12 atoms, 8 bands): 58 s (4,400 irreducible k-points) and 6.4 min (12,348 irreducible k-points) on 32 vCPUs (AMD EPYC).", "Together these used 15 vCPU-hours."]}}